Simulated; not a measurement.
{"film": "amorphous In–Ga–Zn oxide (In:Ga:Zn = 4:2:3)", "defect": "one H in an oxygen vacancy", "method": "Plane-wave PAW DFT in VASP 6.6.1, with the potentials In_d, Ga_d_GW, Zn, O and H, at 450 eV, in a periodic amorphous cell of about 72 metal atoms, made self-consistent at the one k-point (¼, ¼, ¼). Each run begins with a rough one in PBEsol, which in a charged cell gives a BRMIX warning, as it starts from neutral atoms. Every run is a single point at a structure that r²SCAN relaxed in our DFT code, in a cell that a learned potential had quenched. A defect's structure is a minimum from a search about one site. It needn't be the lowest there, nor its charge the stable one. The cell has one defect for about 100 O, and a uniform background cancels any charge. Its O are matched to the perfect film's by the least movement, which also names any vacant site, and a distance from the defect is from the nearest of that site and its H. r²SCAN and LAK are meta-GGAs, and HSE06 is a screened hybrid. A quadrupole coupling, as NMR sees it, is C_Q = eQV_zz/h, where V_zz is the largest principal value in size of the electric field gradient at the nucleus, with the atoms at rest and no spin. η is that tensor's asymmetry, from 0 to 1, and near 1 the sign of C_Q means little. Q is 2.85783 for ²H, −25.58 for ¹⁷O, 772 for ¹¹⁵In, 107 for ⁷¹Ga and 122 for ⁶⁷Zn, in mb (Pyykkö, Mol. Phys. 116, 1328, 2018), the last good to 8%. The cores are frozen, so their polarisation is left out. The atoms described are any H, any hydroxyl's O, the nearest metal to any H on metal and, where electrons are trapped, the nearby metal or pair of metals whose spheres gain most s electrons in r²SCAN. Beside an H, those must also match the metals that hold the electrons in our DFT code. If that leaves no O or no metal, the most changed one is added, which is that within 4 Å whose 1s level the defect moves most, up or down. In, Ga and Zn count as bonded to O within 2.65, 2.35 and 2.5 Å, and to H within 2.45, 2.2 and 2.25, and H to O within 1.3.", "film's_making": "The film is modelled by 6 cubic, periodic and stoichiometric cells of 168 atoms, with no surface and no hydrogen of their own. A learned potential cooled each from a melt, at 10 K/ps from 1,900 to 700 K, at no pressure. 2 more of this film's cells were dropped for beginning to crystallise. r²SCAN relaxed the cells to zero pressure, though a cube keeps a shear stress of about 1 GPa, and aged them: it put a vacancy (neutral, and +2) or a proton at each O, or a hydride beside each metal atom, relaxed, undid that and relaxed again, and kept any form that was over 0.04 eV lower with no O–O or metal–metal bond. A wider search can still find lower ones. A sputtered or ALD film isn't made so, and its structure may differ.", "known_errors": "Against PySCF's r²SCAN with all electrons in 11 small molecules, the gradients at In, Ga and Zn were on average 10 to 12% too small with the usual potentials, and 2 to 4% with semicore ones, which free the next s and p shells. With either they were about 4% too small at O, and 3% too large at H. In four cells of amorphous InGaZnO₄, semicore potentials raised In's by 10%, Ga's by 9% and Zn's by 4%. No value here is corrected for that. In five defects' cells with the usual potentials, a cutoff of 600 eV or four k-points moved an element's in r²SCAN by under 1% on average. No larger cell was tried, and no second code has repeated a film.", "lab_check": "Against seven measured couplings of Zn, Ga and O in crystalline oxides and hydroxides, r²SCAN's median miss was 20%, which misses our bar of 15%, LAK's 20% and HSE06's 18%. r²SCAN's were 20 to 26% too small at three Ga, 43% at the one Zn, and up to 17% too large at three O. With semicore potentials, which we tried afterwards, its median miss was 18%. We found none at In or H, or in a film.", "series": "Quadrupole couplings: single H atoms in oxygen vacancies in amorphous In–Ga–Zn oxide (In:Ga:Zn = 4:2:3)", "cell": {"name": "cell 4, site 127", "atoms_with_no_defect": "In32 Ga16 Zn24 O96", "side_Å": 12.96, "film's_density_g/cm³": 6.04}, "charge": "+1", "hydrogen_is": "H on metal", "metals_about_the_vacant_site_in_the_perfect_film": "In3Zn", "atoms_within_4_Å_of_the_defect_or_described_below,_by_their_numbers_in_this_cell,_xyz_in_Å": "the vacant site: -0.17 -0.01 0.00; H 167: 0.00 0.00 0.00; In 4: 1.80 0.67 0.00; In 20: -0.25 -0.81 2.11; Zn 66: -2.31 0.72 -0.03; In 15: 0.47 -2.01 -1.10; O 140: -2.23 -0.95 1.02; O 158: -0.26 -2.59 0.86; O 73: 1.88 -0.54 1.96; O 154: 1.16 1.55 -1.99; O 112: 2.36 -1.35 -0.56; O 104: -1.97 1.57 -1.67; O 141: -0.26 1.34 2.65; O 161: -0.28 -1.19 -2.88; Zn 52: -0.46 2.75 -1.64; O 156: 1.93 2.39 1.06; Ga 32: 0.31 2.81 1.68; Ga 44: -2.20 -2.75 0.33; O 117: -2.78 1.85 1.55; Zn 59: 0.54 0.49 -3.56; O 81: -0.56 3.64 0.24; O 76: -1.53 -3.14 -1.44; Ga 41: 2.99 -1.95 1.24; O 121: 3.81 1.05 -0.58", "nuclei": [{"nucleus": "²H of atom 167", "is": "an H on metal", "neighbours_(and_how_many_O_each_metal_has)": "In at 1.92 Å (5 O), In at 2.28 Å (5 O), In at 2.34 Å (5 O); nearest O at 2.63 and 2.74 Å", "C_Q_MHz": {"r²SCAN": 0.025, "LAK": 0.026, "HSE06": 0.026}, "η": {"r²SCAN": 0.19, "LAK": 0.18, "HSE06": 0.21}}, {"nucleus": "¹⁷O of atom 140", "is": "the most changed O within 4 Å", "neighbours_(and_how_many_O_each_metal_has)": "Ga at 1.93 Å (5 O), Zn at 1.98 Å (4 O), In at 2.20 Å (6 O), In at 2.26 Å (5 O)", "from_the_defect_Å": 2.48, "in_the_perfect_film": "Ga at 1.89 Å (5 O), Zn at 2.08 Å (5 O), In at 2.10 Å (6 O), In at 2.26 Å (6 O)", "moved_from_there_Å": 0.22, "in_the_perfect_film_in_r²SCAN": {"C_Q_MHz": 2.67, "η": 0.86}, "C_Q_MHz": {"r²SCAN": -2.38, "LAK": -2.31, "HSE06": 2.41}, "η": {"r²SCAN": 0.93, "LAK": 0.91, "HSE06": 0.97}}, {"nucleus": "¹¹⁵In of atom 4", "is": "the nearest metal to an H on metal", "neighbours": "O at 2.02, 2.13, 2.17, 2.26 and 2.31 Å; H at 1.92 Å; nearest metal Ga at 3.10 Å", "from_the_defect_Å": 1.92, "in_the_perfect_film": "O at 2.03, 2.11, 2.13, 2.17, 2.30 and 2.33 Å; nearest metal Ga at 3.09 Å", "moved_from_there_Å": 0.04, "in_the_perfect_film_in_r²SCAN": {"C_Q_MHz": 272, "η": 0.62}, "C_Q_MHz": {"r²SCAN": 236, "LAK": 235, "HSE06": 247}, "η": {"r²SCAN": 0.75, "LAK": 0.74, "HSE06": 0.77}}], "other_atoms_within_4_Å": {"columns": "the atom (and its neighbours), its distance from the defect in Å, C_Q in MHz in the perfect film in r²SCAN, the same here in r²SCAN, LAK and HSE06, and η here in r²SCAN", "rows": ["In 20 (5 O and 1 H, was 6 O) 2.26 -281 292 289 307 0.84", "Zn 66 (4 O, was 5 O) 2.26 19.3 -23.8 -24.2 -25.1 0.36", "In 15 (5 O and 1 H, was 6 O) 2.34 93 -120 -118 -126 0.44", "O 158 (In2GaZn) 2.72 1.84 2.11 2.10 2.14 0.41", "O 73 (In2Ga2) 2.77 1.95 1.97 1.84 2.08 0.56", "O 154 (In2Zn2) 2.78 3.12 2.55 2.43 2.56 0.26", "O 112 (In3Ga) 2.78 2.01 2.04 1.95 2.06 0.87", "O 104 (InZn2, was InZn3) 2.92 3.09 4.27 3.97 4.44 0.62", "O 141 (In2Ga2) 2.98 2.94 3.04 2.93 3.15 0.58", "O 161 (InGaZn) 3.12 5.05 5.40 4.98 5.66 0.42", "Zn 52 (4 O) 3.22 14.7 14.5 14.6 14.8 0.23", "O 156 (InGaZn) 3.25 3.56 3.95 3.60 4.21 0.09", "Ga 32 (4 O) 3.29 16.7 16.5 16.4 17.0 0.69", "Ga 44 (5 O) 3.43 13.2 12.3 12.2 12.7 0.51", "O 117 (InZn2) 3.56 4.09 4.12 3.82 4.26 0.78", "Zn 59 (4 O) 3.63 15.4 14.7 15.0 15.0 0.87", "O 81 (InGaZn2) 3.68 -2.13 -2.16 -2.12 -2.24 0.78", "O 76 (In2Ga2) 3.70 3.46 3.30 3.09 3.39 0.27", "Ga 41 (5 O) 3.78 7.4 -7.2 -7.3 -7.6 0.95", "O 121 (In4) 3.99 -3.40 -3.33 -3.19 -3.49 0.31"]}, "run_times": ["r²SCAN ground state, with core levels and field gradients, in VASP, 2 runs (168 atoms): 431 to 686 s each on 16 vCPUs (AMD EPYC).", "LAK ground state, with core levels and field gradients, in VASP (168 atoms): 565 s on 16 vCPUs (AMD EPYC).", "HSE06 ground state, with core levels and field gradients, in VASP (168 atoms): 3,149 s on 16 vCPUs (AMD EPYC)."]}